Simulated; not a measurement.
{"formula": "Ba3MnSn2O9", "space_group": "P-3m1", "property": "magnetic ground state among collinear orders", "method": {"name": "r²SCAN+U (U = 1.7 eV on Mn)", "program": "dft", "known_error": "On oxides and halides with a U in our tests, it told rightly whether a magnet has a net moment or is an antiferromagnet in 158 of 184, missed measured ordered moments by 0.3 μB on average, and gave an order to 10 of 11 that really have none. Its competing phases and elements may have used one too. Put on one zero, their energies agreed within 0.13 meV per atom in nine of ten, but about one magnetic run in fifty ended in another state."}, "notes": ["The moments are spins alone, and a site's is that within a sphere whose radius is about 0.4 of its atom's shortest bond.", "The values with spin–orbit coupling rest on a further run, with no atom moved and the spins started along c. All the others leave it out.", "In our tests on oxides, the gap in r²SCAN with a U missed measured ones by 0.5 eV on average, and was about as often too wide as too narrow.", "The nearest spins form triangles, whose three spins can't all be opposed. So a non-collinear order, which this search leaves out, may be lower."], "caution": "Some of these results are doubtful; see the notes after them.", "values": {"magnetic_order": "antiferromagnetic", "kind_of_order_is_decided_in_this_method": true, "net_moment_μB_per_formula_unit": 0.0, "site_moments_μB": {"Mn": [2.69, -2.69]}, "with_spin_orbit": {"sizes_of_spin_moments_μB": {"Mn": 2.69}}, "without_it_on_the_same_k_points": {"sizes_of_spin_moments_μB": {"Mn": 2.69}}, "list_of_orders": [{"order": "the ground state's order (spins opposed in 2/3 of the Mn–Mn pairs at 5.74 Å and none at 7.02 Å)", "energy_meV_per_magnetic_atom": -2.5}, {"order": "spins opposed in 2/3 of the Mn–Mn pairs at 5.74 Å and all at 7.02 Å", "energy_meV_per_magnetic_atom": -2.1}, {"order": "parallel spins", "energy_meV_per_magnetic_atom": 0}, {"order": "spins opposed in none of the Mn–Mn pairs at 5.74 Å and all at 7.02 Å", "energy_meV_per_magnetic_atom": 0.1}]}, "structure": {"cell": {"a": 5.736, "c": 7.024}, "sites": [["Ba", "1a", 0, 0, 0], ["Ba", "2d", "1/3", "2/3", 0.337], ["Mn", "1b", 0, 0, 0.5], ["Sn", "2d", "1/3", "2/3", 0.8272], ["O", "3e", 0.5, 0, 0], ["O", "6i", 0.1606, 0.8394, 0.6597]], "relaxed_in": "r²SCAN+U (U = 1.7 eV on Mn)", "starting_structure": "a calculated one from the Alexandria database"}, "ground_state": {"method": "r²SCAN+U", "program": "dft", "energy_above_hull_meV_per_atom": 49}, "notes_on_the_results": {"notes": ["By their coarse meshes of k-points, the list's energies can be several meV off.", "Spins are opposed in 2/3 of the Mn–Mn pairs at 5.74 Å and in none at 7.02 Å. The spins form alternating (100) layers, 5.0 Å apart.", "This is the lowest state found from five collinear starts. The list's distances and energies, per Mn, are from rougher runs with fewer k-points, on the structure relaxed from parallel spins. With the full k-points, and relaxed only where that promised a gain, this state lies 2.5 meV per Mn below parallel spins. Relaxing this order promised next to no gain, so its structure is the one to which the parallel start relaxed. The list leaves out the state without moments, which lies at +3127."]}}